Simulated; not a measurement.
{"formula": "Sr2CaLaSe4", "space_group": "P2/m", "property": "orbital make-up of the electronic states", "method": {"name": "r²SCAN+rVV10, with Löwdin's projections of the states", "program": "our DFT code", "known_error": "In our tests on 61 crystals, our DFT code and VASP agreed within 0.05 eV on a centre and 1 point on a share nine times in ten, but another choice of orbitals often changes a share by 10 to 60% of itself, and typically moves a centre by 0.1 eV, or by 0.3 for an early metal's d and 0.7 for a metal's p."}, "notes": ["Our DFT code projects the states on free atoms' orbitals, made orthogonal by Löwdin's method, and our own script averages over energy, so counts and shares are approximate.", "A shell's centre is the mean energy of the middle 80% of its filled states, over all its element's atoms, and its marks are the means around their 10% and 90% points. Its count includes its share of the bonds, so a formally empty shell has one too.", "Energies are from the Fermi level, and states are counted down to −12 eV, or −17 for La 5d and Se 4p. A shell may have gaps between its marks, so its centre is a mean and needn't be a level. Weight in a distant band can pull a mark far out, and the centre too.", "Densities of states are of both spins, and are converged to about 5%, except beside narrow peaks and in dips. Those at the Fermi level are averaged over about 0.1 eV, so beside a steep edge they take in its tail.", "The rest of the states lies in shells that aren't named, such as most elements' outer s, or in no orbital, as between the atoms. Most metals' empty p shells aren't projected on, so their neighbours' counts and shares take in part of that weight.", "The empty d shells of Sr and Ca are projected on for the shares, and not for the counts.", "The d shells of Sr, Ca and La are wide enough to take in part of the neighbours' states, so their weight in the filled states and at the Fermi level can be too high.", "The f shell of La is empty in the free atom, so its count is mixed in from other states, and its weight in the filled states and at the Fermi level depends much on the projection.", "These states are calculated without spin–orbit coupling, which would split Se 4p."], "structure": {"cell": {"a": 7.479, "b": 4.305, "c": 7.51, "beta": 109.39}, "sites": [["Sr", "1a", 0, 0, 0], ["Sr", "1e", 0.5, 0.5, 0], ["Ca", "1f", 0, 0.5, 0.5], ["La", "1g", 0.5, 0, 0.5], ["Se", "2m", 0.2429, 0, 0.7388], ["Se", "2n", 0.2483, 0.5, 0.2572]], "relaxed_in": "r²SCAN+rVV10", "starting_structure": "a calculated one from the Alexandria database"}, "values": {"filled_shells": {"La 5d": {"electrons_per_atom": 2.1, "centre_eV": null, "lower_mark_eV": null, "upper_mark_eV": -0.2}, "La 4f": {"electrons_per_atom": 0.2, "centre_eV": -3.38, "lower_mark_eV": -4.6, "upper_mark_eV": -0.2}, "Se 4p": {"electrons_per_atom": 5.1, "centre_eV": -4.22, "lower_mark_eV": -5.2, "upper_mark_eV": -3.5}}, "states_at_the_fermi_level_per_eV_per_atom": 0.26, "mean_states_per_eV_per_atom_in_ranges_from_the_fermi_level": {"−1.5 to 0 eV": 0.083, "−0.3 to 0 eV": 0.23, "0 to 0.3 eV": 0.35, "0 to 1.5 eV": 1.4}, "shares_at_the_fermi_level_percent": {"La 5d": 44, "Sr 4d": 30, "Ca 3d": 10, "Se 4p": 6, "La 4f": 6, "the rest": 4}, "states_at_the_fermi_level_per_eV_per_atom_of_its_element": {"Sr 4d": 0.31, "Ca 3d": 0.21, "La 5d": 0.92, "La 4f": 0.12, "Se 4p": 0.033}}, "ground_state": {"method": "r²SCAN+rVV10", "program": "our DFT code", "energy_above_hull_meV_per_atom": 43, "magnetic_order": "none"}, "notes_on_the_results": {"notes": ["Part of La 5d lies far down, among the s bands, which pull its lower mark down to −10.9 eV, and can pull its centre too, which comes out at −3.96 eV, so neither is given as a value.", "Within 1.5 eV of the Fermi level the density of states, per eV and atom and averaged over about 0.1 eV, is highest (4.70) at +1.30 eV. It stays above half of that from +1.12 to +1.43 eV. Unaveraged, it is under 0.002, as in a gap or a very light band, from about −2.98 to −0.83 eV."]}, "run_times": {"this_property": ["Our DFT code, r²SCAN+rVV10 single point with density of states, 2 runs (8 atoms, 200 k-points, 1,500-point k-mesh for the density of states): 39 to 41 s each on 16 vCPUs (AMD EPYC).", "Of these, the runs added for the analysis of the shells (methods run: r²SCAN+rVV10) used 10 vCPU-minutes.", "Of these, the runs added for the analysis of the Fermi level (methods run: r²SCAN+rVV10) used 11 vCPU-minutes.", "A calculation may also rest on runs that weren't added for it."]}}